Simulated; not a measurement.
{"formula": "CaMoSbO6", "space_group": "C2/c", "property": "band gap and magnetic moments under pressure", "method": {"name": "r²SCAN+U (U = 2.7 eV on Mo), from cells of slightly less and more volume with the shape and atoms relaxed, at 0 K", "program": "dft", "known_error": "In our tests of r²SCAN on nine mostly stiff crystals without moments, the gap's dE/d ln V was on average 1.0 eV from the measured one and its dE/dP 7 meV per GPa, though a soft crystal's error per GPa can be many times that, and those tests say nothing of a magnet's slopes."}, "notes": ["The slopes leave out spin–orbit coupling, which can change them.", "The remaining notes are on the crystal's structure and ground state.", "The gap in r²SCAN+U may be too narrow, but a U on Mo or W can also open a gap in a crystal that is really a metal.", "r²SCAN+U can choose the wrong magnetic order, or give one to a crystal that really has none.", "A U can give moments to a compound with one d electron that really has none, as it does the metal SrVO₃, and VO₂, whose ions really pair.", "With a U, an order of the d orbitals can distort a crystal far more than it really does."], "caution": "Some of these results are doubtful; see the notes after them.", "structure": {"cell": {"a": 5.164, "b": 9.353, "c": 9.93, "beta": 91.25}, "sites": [["Ca", "4a", 0, 0, 0], ["Mo", "4e", 0, 0.3372, 0.25], ["Sb", "4e", 0, 0.6599, 0.25], ["O", "8f", 0.1274, 0.4955, 0.1408], ["O", "8f", 0.1843, 0.1799, 0.141], ["O", "8f", 0.1903, 0.1902, 0.6434]], "relaxed_in": "r²SCAN+U (U = 2.7 eV on Mo)", "starting_structure": "a calculated one from the Alexandria database"}, "values": {"gap_slope_with_pressure_meV_per_GPa": -10.5, "gap_slope_with_log_volume_eV": 0.95, "least_direct_gap_slope_with_log_volume_eV": 0.63, "log_moment_slope_with_log_volume": 0.25, "hydrostatic_bulk_modulus_GPa": 90.8}, "ground_state": {"method": "r²SCAN+U", "program": "dft", "energy_above_hull_meV_per_atom": 101, "band_gap_eV": 1.4, "band_gap_with_spin_orbit_eV": 1.4, "magnetic_order": "antiferromagnetic"}, "notes_on_the_results": {"notes": ["With 2% less and more volume (steps of 0.02 in ln V), and the shape and atoms relaxed, in the same magnetic order, the pressure changes by +1.91 and −1.72 GPa, which is a bulk modulus of 90.8 GPa. Each 1% of volume changes a by 0.11%, b by 0.17% and c by 0.72%, and the angles too.", "The r²SCAN+U gap changes by −19 meV when squeezed and by +20 meV when stretched, so dE/d ln V is 0.95 eV and dE/dP is −10.5 meV per GPa.", "The least direct gap changes by −12 meV when squeezed and by +13 meV when stretched, so its dE/d ln V is 0.63 eV and its dE/dP is −7.0 meV per GPa.", "The integral of the spin density's size, which is 0.13 μB per atom, changes by −0.51% when squeezed and by +0.50% when stretched, so d ln m/d ln V is 0.25.", "A slope of under 1 eV in the volume is within the method's error, so even its sign is unsure.", "The remaining notes are on the crystal's structure and ground state.", "The crystal's relaxation began in space group P-31c with 18 atoms in the primitive cell, and didn't keep that symmetry."]}, "run_times": {"this_property": ["r²SCAN+U relaxation in a fixed cell, 9 runs (36 atoms, 84 k-points, spin-polarised): from 59 s (4 steps) to 2.5 min (7 steps) on 16 vCPUs (AMD EPYC), summing to 15 min.", "r²SCAN+U single point with band energies, 3 runs (36 atoms, 84 k-points, spin-polarised): from 64 s (bands at 57 k-points) to 78 s (bands at 69 k-points) on 16 vCPUs (AMD EPYC), summing to 3.6 min.", "Together these used 5.0 vCPU-hours."]}}